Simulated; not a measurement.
{"title": "Selective deposition: HfCl₄ [hafnium tetrachloride] on a layer of the inhibitor toluidine [p-toluidine] on bare W(110)", "layer": {"each_molecule_binds_by": "toluidine → C₇H₈N* + ½ H₂", "molecules_in_the_full_cell": 3, "molecules_per_nm2": 2.0, "note": "The layer is taken as given here, whether or not it would form and last at a process's temperature."}, "notation": "A star marks what is bound to the surface, and an inhibitor's group is written as its formula in square brackets.", "series": [{"series": "Selective deposition: HfCl₄ [hafnium tetrachloride] on a layer of toluidine [p-toluidine] on each surface", "what_changes": "the surface"}, {"series": "Selective deposition: each precursor on a layer of toluidine [p-toluidine] on bare W(110)", "what_changes": "the precursor"}, {"series": "Selective deposition: HfCl₄ [hafnium tetrachloride] on a layer of each inhibitor on bare W(110)", "what_changes": "the inhibitor"}], "method": {"slab": "The slab was cut from the bulk crystal, with 4 atomic layers. The lowest 2 are held at the bulk's places. Its pattern was then repeated in a wider cell. Learned potentials proposed the layer's packing. For this record DFT relaxed all but the 42 held atoms of the slab's 132 (W₈₄C₂₁H₂₄N₃), in a periodic cell of 12.94 by 12.94 Å at 118° (1.48 nm²) that is 27.5 Å high. Those atoms and that height are the full layer's.", "dft": "Plane-wave PAW DFT, with a cutoff of 510 eV (around which the plane waves fade out), a 2×2 mesh of k-points shifted from Γ by 0.5 and 0.5 of a step, Gaussian smearing of 0.2 eV and a dipole correction. Each gas is one molecule in a box, at the same cutoff. Structures were converged on r²SCAN+rVV10's own forces, to 0.05 eV/Å, or at worst 0.1, unless a doubt says otherwise, by our optimiser, in which a learned potential only chooses the next point. Each energy is then a single point with a search for lower electronic states, magnetic ones included. The values in optB88-vdW and rev-vdW-DF2 are such single points on r²SCAN+rVV10's structures, and not those methods' own minima or saddles.", "search": "The structures were proposed by the potential PET-MAD (PET-MAD-S 1.6, learned from r²SCAN without spin), with D3(BJ) added. For binding, the whole precursor was dropped on the layer from up to 32 starts, and the lowest were briefly annealed with the layer. A reaction's own start counts as bound too, unless the potential's way in to it has a hump that would hinder it. A lower start behind such a hump is noted, or listed as a reaction if it binds by over 1.8 eV. Each search's energies count from the lowest, in DFT, of a few forms of the layer alone, among them any lower one that it had itself made. These reactions were searched, unless a note says otherwise: the sort that is fastest on the clean face and up to two others, at the roomiest places that the layer leaves, and the likeliest of a few sorts of attack on the inhibitor. For each, the precursor was lowered into the layer from up to 32 starts, held with its bonds half made, and annealed. The lowest structures were climbed to saddles, or scanned along those bonds. Where the top was low, the precursor was also drawn back out by stages, to look for a higher point on its way in. DFT then converged the best path's top and its products, but didn't follow the path between them. A saddle has a negative curvature in DFT along the reacting bonds, and may have soft unstable motions besides. Where none was reached, the top is a structure that springs held, without the springs' energy, which can lie above or below the true saddle. Where the way in has a top too, the values are for the one whose free energy at 500 K is estimated to be higher, and each rate takes whichever is higher by its own method and temperature. A second learned potential also annealed some of the best structures, and its structure is used where DFT found that clearly lower. A lower pose or path, or another reaction altogether, may exist.", "warnings": "The optimiser's points go through the program's interface for dynamics, which can warn of a trajectory's energy whenever the search jumps to an unrelated structure. A real change of electronic state at a given structure shows against its single point, and is then listed as a doubt.", "states": "All of these are r²SCAN+rVV10's, unless a key names another method. An atom's number is its place in the cell, and a bonded neighbour is any atom within about 1.3 times the sum of the covalent radii, which at a saddle can be a mere contact. Energies count from the surface before the step, with any arriving gas far away. The dipole is the whole cell's, and is positive where its positive end is on top. The room above a site is the mean distance to the inhibitors' nearest heavy atom from points 1.5, 3 and 4.5 Å above it, each counted up to 6 Å. Positions are those of the precursor and the atoms that hold it, with the vacuum along +z.", "rates": "Rates are by transition-state theory, from each named method's energies on r²SCAN+rVV10's structures, with a value for each temperature. The spread is the range of the methods' logarithms. rev-vdW-DF2 and optB88-vdW are close kin, so their agreement shows little. Gases are ideal, with their translation, rigid rotation, symmetry number and spin. Vibrations from the clean face are r²SCAN+rVV10's harmonic ones for the same sort of state without the inhibitor, so they leave out any entropy that crowding takes. Estimated vibrations come from a rule of ours, which turns a gas's rigid motions into soft vibrations and is fitted to calculated ones, so their prefactors are only typical ones. On 919 calculated states, most of them outside that fit, it misses the free energy's thermal part by 12% on average (about 13-fold in a rate at 280 °C), and by far more with bulky ligands, so it's shifted to match a like calculated state where there is one. Every site is taken to cover 0.2 nm², to match the calculated one, to ignore its neighbours and to trap each molecule that strikes it while it's empty. Desorption follows from that by detailed balance. “At once” marks a constant over kT/h, about 10¹³ s⁻¹, where this theory fails and no spread is given. A reaction's rate is how fast an unreacted site is converted for good, if that were its only reaction. A product can fall back until its by-product leaves, or until a further step uses it up, which is assumed to take a second. Only the time that a site spends unreacted is counted, so a rate can exceed that step's. The rate includes the wait for a molecule, so it can't exceed the collisions, and methods that all reach that limit may still differ on the barrier. Tunnelling, other conformers and a weakly bound molecule's free gliding are left out, so the spread isn't the whole error. These are single steps on an ideal face, and not rates of growth."}, "known_errors": ["This method's transition states missed our check against measurements: r²SCAN+rVV10 put 18 of 19, mostly of small molecules on silicon and metals, lower against the gas than experiments do, and was off by 0.38 eV on average (76% of their mean size, or 3.7 decades in a rate at 250 °C), and rev-vdW-DF2 by 0.30 eV (59%). A second check judged r²SCAN+rVV10's mean errors by pass marks that we fixed beforehand. Its measurements are mostly of small molecules, and its desorptions mostly of weakly bound ones, near 200 K. The 55 free-energy barriers to desorption from metals were 22% off, mostly too high, which passes, but is no better than guessing one value for all (rev-vdW-DF2 was 30% off, mostly too low, and misses). Without Au and Ag r²SCAN+rVV10's error is 32%, which would miss. The 31 on bare oxides and graphite were 18% off, which passes (rev-vdW-DF2 was 29% off, and misses). The 20 prefactors of desorption were 1.5 decades off, mostly too high, which only just passes, but is no better than guessing one value for all. The 16 free-energy barriers to a first reaction on metals were 26% off, mostly too low, which misses (rev-vdW-DF2 was 26% off, mostly too low, and misses). The 14 free-energy barriers to a layer's decomposition on metals were 51% off, mostly too high, which misses, and is no better than guessing one value for all (rev-vdW-DF2 was 50% off, and misses). The worst was four times too high, in a perfect layer that left its fragments no free site, and 3 more layers gave no value. The 10 chances that a precursor reacts at a collision were 4.2 decades off, too high in 8, which misses, and is no better than guessing one value for all (rev-vdW-DF2 was 4.0 decades off, too high in 8, and misses). About half of those references are our estimates from the dose that saturates a face, whereas the calculation is for its best site. The 12 chances that H₂ or CH₄ reacts at a collision with a metal were 1.6 decades off, too high in 12, which passes (rev-vdW-DF2 was 1.0 decades off, too high in 10, and passes). The 43 full layers' densities were 27% off, which misses. On metals the outcome was right for 42 of 43 molecules that react on heating, and 18 of 27 that leave whole, which misses. Another 5 of its slowest cases hadn't ended. No rate was checked for a precursor of Mo, Ru or Hf, on a native oxide, or for any precursor on a layer.", "The layer is one packing in a small periodic cell, on an ideal slab, and a missing molecule repeats in every cell. A real layer has a range of gaps, and boundaries and dirt, and can spread aside to make room. A co-reactant can also change it, as by hydrolysing a silane's remaining ligands. So these numbers don't say whether a real film grows. No barrier in a layer has been checked against a measurement.", "Forty cases on layers were searched again, from another seed and with twice the effort. In r²SCAN+rVV10, 76 bound states moved by 0.06 eV on average (5% of the binding), and three were lower by 0.2 to 0.9 eV. 126 reactions' tops moved by 0.15 eV (13% of their mean distance from the gas's level): 12 were lower by 0.2 to 1.3 eV, and 14 higher by 0.2 to 1.0. So the fastest rate at 250 °C moved over a hundredfold on 17 of 75 faces. Both searches share their potentials and their rules for sites, and can miss the same path.", "Outside the rates, energies are electronic ones, extrapolated to no smearing, with no zero-point, thermal or entropy terms and no spin–orbit coupling. They hold for this slab and coverage, and the slab's size wasn't varied for this case.", "These are calculated steps on ideal slabs, and no forecast of whether or where a film grows, even where the methods agree. A rule that we built on such steps called 22 of 50 published cases of selective deposition rightly (44%), where always saying “no selectivity” gets 25."], "on_the_full_layer": {"the_layer_alone": {"room_above_the_roomiest_site_Å": 2.6, "work_function_eV": 2.56, "dipole_e_Å": 2.05}, "binding": {"value": {"quantity": "adsorption energy of the whole precursor, which is negative where it binds", "eV": {"r²SCAN+rVV10": -1.4, "optB88-vdW": -1.32, "rev-vdW-DF2": -1.16}, "agreement": "The slab's 3 methods with dispersion agree on the sign, and span 0.24 eV, or 17% of r²SCAN+rVV10's value."}, "held_by": "bonding of its Hf to an inhibitor's C and hydrogen bonding of its Cl to an inhibitor's H", "shortest_distances_Å": {"its Cl to an inhibitor's H": 2.29, "its Hf to an inhibitor's C": 2.28}, "height_of_its_Hf_above_the_undisturbed_layer's_highest_heavy_atom_Å": 2.0, "bader_charge_of_the_bound_molecule_e": -0.32}, "reactions": [{"sort": "scission of its Hf–Cl bond", "equation": "HfCl₄ → HfCl₃* + Cl*", "outcome": "DFT converged a saddle. On the way in between the inhibitors, the potential found no hump that lay above both its own top of the reaction and a level 1.1 eV under the gas.", "doubts": ["Some of these results are doubtful; see the notes after them."], "values": [{"quantity": "energy of the saddle, from the layer and the gas apart", "eV": {"r²SCAN+rVV10": -0.24, "optB88-vdW": -0.19, "rev-vdW-DF2": -0.09}, "agreement": "The slab's 3 methods with dispersion agree on the sign, and span 0.15 eV, or 62% of r²SCAN+rVV10's value."}, {"quantity": "barrier, from the bound precursor to the saddle", "eV": {"r²SCAN+rVV10": 1.15, "optB88-vdW": 1.13, "rev-vdW-DF2": 1.07}, "agreement": "The slab's 3 methods with dispersion span 0.08 eV, or 7% of r²SCAN+rVV10's value."}, {"quantity": "that top less the same reaction's on the clean face, each from its own reactants apart, in its own cell and at its own best site, which needn't be the same one", "eV": {"r²SCAN+rVV10": 2.78, "optB88-vdW": 2.26, "rev-vdW-DF2": 2.53}, "agreement": "The slab's 3 methods with dispersion agree on the sign, and span 0.52 eV, or 19% of r²SCAN+rVV10's value."}, {"quantity": "reaction energy with all the products on the surface, from the layer and the gas apart", "eV": {"r²SCAN+rVV10": -0.81, "optB88-vdW": -0.63, "rev-vdW-DF2": -0.59}, "agreement": "The slab's 3 methods with dispersion agree on the sign, and span 0.22 eV, or 27% of r²SCAN+rVV10's value."}], "states": [{"state": "the reaction's top", "energy_eV": -0.24, "lengths_Å": {"Hf133–Cl137": 3.15, "Cl137–W71": 2.69}, "height_of_its_Hf_above_the_undisturbed_layer's_highest_heavy_atom_Å": 1.9, "bonded_neighbours_Å": {"W71": "10 W at 2.66 to 3.19, Cl137 2.69", "Hf133": "C102 2.23, C103 2.40, H111 2.25, Cl135 2.33, Cl136 2.34, Cl134 2.37, Cl137 3.15", "Cl137": "W71 2.69, W66 2.70, Hf133 3.15"}, "bader_charges_e": {"W71": 0.18, "Hf133": 2.32, "Cl137": -0.69}, "work_function_eV": 3.58, "dipole_e_Å": 1.21}, {"state": "the products on the surface", "energy_eV": -0.81, "lengths_Å": {"Hf133–Cl137": 5.0, "Cl137–W71": 2.5}, "height_of_its_Hf_above_the_undisturbed_layer's_highest_heavy_atom_Å": 1.8, "bonded_neighbours_Å": {"W71": "Cl137 2.50, 10 W at 2.62 to 3.17", "Hf133": "C102 2.28, C107 2.37, C104 2.46, C103 2.55, C108 2.67, C105 2.72, Cl134 2.36, Cl135 2.39, Cl136 2.39", "Cl137": "W71 2.50, W66 2.60, W65 2.62"}, "bader_charges_e": {"W71": 0.2, "Hf133": 2.36, "Cl137": -0.67}, "work_function_eV": 3.82, "dipole_e_Å": 1.01}], "notes_on_the_results": {"doubts": ["Its saddle wasn't followed down to the reactants and the products."]}}, {"sort": "an attack at the inhibitor's own N–H", "equation": "[C₇H₇N]H* + HfCl₄ → [C₇H₇N]HfCl₃* + HCl", "outcome": "DFT converged a saddle, which in the learned potential leads from the whole precursor to the products. On the way in between the inhibitors, the potential found no hump that lay above both its own top of the reaction and a level 1.1 eV under the gas.", "values": [{"quantity": "energy of the saddle, from the layer and the gas apart", "eV": {"r²SCAN+rVV10": 0.47, "optB88-vdW": 0.43, "rev-vdW-DF2": 0.55}, "agreement": "The slab's 3 methods with dispersion agree on the sign, and span 0.12 eV, or 26% of r²SCAN+rVV10's value."}, {"quantity": "barrier, from the bound precursor to the saddle", "eV": {"r²SCAN+rVV10": 1.87, "optB88-vdW": 1.74, "rev-vdW-DF2": 1.71}, "agreement": "The slab's 3 methods with dispersion span 0.16 eV, or 9% of r²SCAN+rVV10's value."}, {"quantity": "reaction energy with all the products on the surface, from the layer and the gas apart", "eV": {"r²SCAN+rVV10": 0.38, "optB88-vdW": 0.3, "rev-vdW-DF2": 0.42}, "agreement": "The slab's 3 methods with dispersion agree on the sign, and span 0.12 eV, or 32% of r²SCAN+rVV10's value."}, {"quantity": "reaction energy with its last product in the gas, from the layer and the gas apart", "eV": {"r²SCAN+rVV10": 0.7, "optB88-vdW": 0.65, "rev-vdW-DF2": 0.73}, "agreement": "The slab's 3 methods with dispersion agree on the sign, and span 0.08 eV, or 11% of r²SCAN+rVV10's value."}], "states": [{"state": "the reaction's top", "energy_eV": 0.47, "lengths_Å": {"H130–Cl134": 1.39, "Hf133–N122": 2.03, "N122–H130": 1.64, "Hf133–Cl134": 3.33}, "height_of_its_Hf_above_the_undisturbed_layer's_highest_heavy_atom_Å": 2.8, "bonded_neighbours_Å": {"N122": "H129 1.02, C121 1.46, Hf133 2.03", "H130": "Cl134 1.39", "Hf133": "N122 2.03, Cl137 2.31, Cl135 2.32, Cl136 2.34, C121 2.81", "Cl134": "H130 1.39"}, "bader_charges_e": {"N122": -1.29, "H130": 0.37, "Hf133": 2.4, "Cl134": -0.49}, "work_function_eV": 3.73, "dipole_e_Å": 1.08}, {"state": "the products on the surface", "energy_eV": 0.38, "lengths_Å": {"H130–Cl134": 1.3, "Hf133–N122": 1.98, "N122–H130": 6.12, "Hf133–Cl134": 6.12}, "height_of_its_Hf_above_the_undisturbed_layer's_highest_heavy_atom_Å": 2.9, "bonded_neighbours_Å": {"N122": "H129 1.02, C121 1.44, Hf133 1.98", "H130": "Cl134 1.30", "Hf133": "N122 1.98, Cl137 2.31, Cl135 2.33, Cl136 2.35", "Cl134": "H130 1.30"}, "bader_charges_e": {"N122": -1.29, "H130": 0.33, "Hf133": 2.38, "Cl134": -0.36}, "work_function_eV": 3.63, "dipole_e_Å": 1.16}, {"state": "the surface without what leaves", "energy_eV": 0.7, "lengths_Å": {"Hf133–N122": 1.99}, "height_of_its_Hf_above_the_undisturbed_layer's_highest_heavy_atom_Å": 2.5, "bonded_neighbours_Å": {"N122": "H129 1.02, C121 1.44, Hf133 1.99", "Hf133": "N122 1.99, Cl137 2.32, Cl136 2.35, Cl135 2.36, C121 2.62, C123 2.86"}, "bader_charges_e": {"N122": -1.28, "Hf133": 2.39}, "work_function_eV": 3.85, "dipole_e_Å": 0.99}], "positions_Å": {"the reaction's top": "C121 -0.04 2.85 14.98; N122 0.86 2.16 15.90; H129 1.53 1.57 15.42; H130 2.04 3.19 16.41; Hf133 0.06 2.39 17.75; Cl134 2.89 4.02 17.11; Cl135 -0.73 4.52 18.23; Cl136 -1.77 0.94 17.89; Cl137 1.50 1.48 19.31"}}], "rates": {"celsius": [150, 250, 350], "gas_pressure_Pa": 10, "log10_collisions_with_a_site_per_second": [4.2, 4.1, 4.1], "the_whole_molecule": {"vibrations": "estimated", "entropy_of_adsorption_J_per_mol_K_at_250_C_and_1_bar": -200, "desorption": {"log10_prefactor_per_second_at_250_C": 18.3, "arrhenius_activation_energy_eV_at_250_C": {"r²SCAN+rVV10": 1.34, "rev-vdW-DF2": 1.1, "optB88-vdW": 1.25}, "log10_rate_constant_per_second": {"r²SCAN+rVV10": [2.4, 5.4, 7.5], "rev-vdW-DF2": [5.2, 7.7, 9.4], "optB88-vdW": [3.4, 6.2, 8.2], "spread": [2.8, 2.3, 1.9]}}, "log10_share_of_sites_taken_if_it_did_not_react": {"r²SCAN+rVV10": [0.0, -1.4, -3.4], "rev-vdW-DF2": [-1.1, -3.6, -5.4], "optB88-vdW": [-0.1, -2.1, -4.1], "spread": [1.1, 2.2, 2.0]}}, "reactions": [{"equation": "HfCl₄ → HfCl₃* + Cl*", "note": "By r²SCAN+rVV10 at 150 °C its product mostly falls back, so its rate rests on the assumed further step, and would be higher if that is quicker.", "vibrations": "from the clean face and estimated", "over_its_transition_state_from_the_bound_molecule": {"log10_prefactor_per_second_at_250_C": 13.1, "arrhenius_activation_energy_eV_at_250_C": {"r²SCAN+rVV10": 1.2, "rev-vdW-DF2": 1.11, "optB88-vdW": 1.17}, "log10_rate_constant_per_second": {"r²SCAN+rVV10": [-1.1, 1.6, 3.4], "rev-vdW-DF2": [-0.1, 2.4, 4.1], "optB88-vdW": [-0.9, 1.8, 3.6], "spread": [1.0, 0.8, 0.7]}}, "log10_reverse_rate_constant_per_second": {"r²SCAN+rVV10": [5.8, 7.1, 8.0], "rev-vdW-DF2": [6.6, 7.8, 8.5], "optB88-vdW": [7.4, 8.4, 9.0], "spread": [1.6, 1.3, 1.0]}, "log10_rate_of_first_reaching_its_product_per_site_per_second": {"r²SCAN+rVV10": [-1.1, 0.2, 0.0], "rev-vdW-DF2": [-1.3, -1.3, -1.3], "optB88-vdW": [-0.9, -0.3, -0.5], "spread": [0.4, 1.5, 1.3]}, "log10_rate_per_site_per_second_if_it_were_the_only_reaction": {"r²SCAN+rVV10": [-7.0, -6.9, -8.0], "rev-vdW-DF2": [-7.9, -9.0, -9.8], "optB88-vdW": [-8.3, -8.7, -9.5], "spread": [1.3, 2.1, 1.8]}}, {"equation": "[C₇H₇N]H* + HfCl₄ → [C₇H₇N]HfCl₃* + HCl, where the inhibitor's group is in square brackets", "vibrations": "estimated", "over_its_transition_state_from_the_bound_molecule": {"log10_prefactor_per_second_at_250_C": 13.1, "arrhenius_activation_energy_eV_at_250_C": {"r²SCAN+rVV10": 1.86, "rev-vdW-DF2": 1.7, "optB88-vdW": 1.74}, "log10_rate_constant_per_second": {"r²SCAN+rVV10": [-9.1, -4.8, -1.9], "rev-vdW-DF2": [-7.2, -3.3, -0.7], "optB88-vdW": [-7.5, -3.6, -0.9], "spread": [1.9, 1.5, 1.2]}}, "log10_reverse_rate_constant_per_second": {"r²SCAN+rVV10": [11.6, 11.9, 12.1], "rev-vdW-DF2": [11.1, 11.5, 11.8], "optB88-vdW": [11.1, 11.5, 11.8], "spread": [0.5, 0.4, 0.3]}, "desorption_of_its_by_product": "at once", "log10_chance_that_a_colliding_molecule_reacts_before_it_leaves": {"r²SCAN+rVV10": [-11.5, -10.3, -9.5], "rev-vdW-DF2": [-12.4, -11.1, -10.1], "optB88-vdW": [-10.9, -9.8, -9.1], "spread": [1.5, 1.3, 1.0]}, "log10_rate_per_site_per_second_if_it_were_the_only_reaction": {"r²SCAN+rVV10": [-9.1, -6.2, -5.4], "rev-vdW-DF2": [-8.3, -6.9, -6.0], "optB88-vdW": [-7.6, -5.7, -5.0], "spread": [1.5, 1.2, 1.0]}}]}}, "on_the_layer_with_one_molecule_missing": {"the_layer_alone": {"room_above_the_roomiest_site_Å": 4.8, "work_function_eV": 3.07, "dipole_e_Å": 1.62}, "binding": {"value": {"quantity": "adsorption energy of the whole precursor, which is negative where it binds", "eV": {"r²SCAN+rVV10": -3.63, "optB88-vdW": -3.23, "rev-vdW-DF2": -3.23}, "agreement": "The slab's 3 methods with dispersion agree on the sign, and span 0.40 eV, or 11% of r²SCAN+rVV10's value."}, "held_by": "bonding of its Hf to the face's W, bonding of its Cl to the face's W and hydrogen bonding of its Cl to an inhibitor's H", "shortest_distances_Å": {"its Hf to the face's W": 2.82}, "height_of_its_Hf_above_the_undisturbed_layer's_highest_heavy_atom_Å": 0.0, "bader_charge_of_the_bound_molecule_e": -1.05}, "reactions": [{"sort": "scission of its Hf–Cl bond", "equation": "HfCl₄ → HfCl₃* + Cl*", "outcome": "Its products didn't keep their bonds as DFT relaxed them."}, {"sort": "the reaction of a pose as DFT relaxed it", "equation": "HfCl₄ → its products* (Hf–Cl parted)", "outcome": "A pose that the learned potential had reached from the gas, with springs keeping the precursor whole, reacted as DFT relaxed it. No barrier before that pose was searched for.", "values": [{"quantity": "reaction energy with all the products on the surface, from the layer and the gas apart", "eV": {"r²SCAN+rVV10": -3.22, "optB88-vdW": -2.87, "rev-vdW-DF2": -2.87}, "agreement": "The slab's 3 methods with dispersion agree on the sign, and span 0.35 eV, or 11% of r²SCAN+rVV10's value."}], "states": [{"state": "the products on the surface", "energy_eV": -3.22, "height_of_its_Hf_above_the_undisturbed_layer's_highest_heavy_atom_Å": 0.1, "bonded_neighbours_Å": {"Hf117": "Cl119 2.39, Cl118 2.42, Cl121 2.47, Cl120 2.85, W82 2.70, W64 3.08, W81 3.22, W65 3.26"}, "bader_charges_e": {"Hf117": 1.84}, "work_function_eV": 3.55, "dipole_e_Å": 1.23}], "positions_Å": {"the products on the surface": "W64 2.29 3.78 12.76; W77 -2.94 4.33 12.62; W78 -3.09 7.08 12.60; W81 -0.22 2.75 12.71; W82 -0.43 5.50 12.62; Hf117 0.52 4.83 15.05; Cl118 2.56 3.56 15.39; Cl119 0.73 6.61 16.63; Cl120 -2.20 5.61 14.70; Cl121 -0.76 2.74 15.40"}}], "not_searched": ["No further reaction was searched, since in the learned potential the precursor reacts freely with the face itself."], "note_on_the_rates": "The bound precursor hardly leaves at these temperatures, so its metal is taken up however slowly it then reacts.", "rates": {"celsius": [150, 250, 350], "gas_pressure_Pa": 10, "log10_collisions_with_a_site_per_second": [4.2, 4.1, 4.1], "the_whole_molecule": {"vibrations": "estimated", "entropy_of_adsorption_J_per_mol_K_at_250_C_and_1_bar": -200, "desorption": {"log10_prefactor_per_second_at_250_C": 18.3, "arrhenius_activation_energy_eV_at_250_C": {"r²SCAN+rVV10": 3.57, "rev-vdW-DF2": 3.17, "optB88-vdW": 3.17}, "log10_rate_constant_per_second": {"r²SCAN+rVV10": [-24.3, -16.1, -10.6], "rev-vdW-DF2": [-19.5, -12.2, -7.3], "optB88-vdW": [-19.5, -12.3, -7.4], "spread": [4.8, 3.9, 3.3]}}, "log10_share_of_sites_taken_if_it_did_not_react": {"r²SCAN+rVV10": [0.0, 0.0, 0.0], "rev-vdW-DF2": [0.0, 0.0, 0.0], "optB88-vdW": [0.0, 0.0, 0.0], "spread": [0.0, 0.0, 0.0]}}, "reactions": [{"equation": "HfCl₄ → its products* (Hf–Cl parted)", "note": "No barrier was found on the path to its product. By r²SCAN+rVV10 at 150 °C its product mostly falls back, so its rate rests on the assumed further step, and would be higher if that is quicker.", "vibrations": "estimated", "log10_rate_of_first_reaching_its_product_per_site_per_second": {"r²SCAN+rVV10": [4.2, 4.1, 4.1], "rev-vdW-DF2": [4.2, 4.1, 4.1], "optB88-vdW": [4.2, 4.1, 4.1], "spread": [0.0, 0.0, 0.0]}, "log10_rate_per_site_per_second": {"r²SCAN+rVV10": [-4.9, -4.0, -3.3], "rev-vdW-DF2": [-4.4, -3.5, -3.0], "optB88-vdW": [-4.4, -3.5, -3.0], "spread": [0.5, 0.5, 0.3]}}]}}, "run_times": ["annealing of the layer with the learned potential PET-MAD and D3(BJ), 2 runs (116 to 132 atoms): 217 to 440 s each on 16 vCPUs (AMD EPYC).", "search for the precursor's poses on the layer with the learned potential PET-MAD and D3(BJ), 2 runs (121 to 137 atoms): 376 to 528 s each on 16 vCPUs (AMD EPYC, Intel Xeon).", "search for the precursor's reaction in the layer with the learned potential PET-MAD and D3(BJ), 3 runs (121 to 137 atoms): 1,701 to 2,365 s each on 16 vCPUs (AMD EPYC).", "r²SCAN+rVV10 relaxation of a molecule in the DFT code, with the learned potential PET-MAD choosing the steps, 2 runs (2 to 5 atoms): 12 to 25 s each on 8 vCPUs (AMD EPYC).", "r²SCAN+rVV10 single point of a molecule in the DFT code, with a search for lower electronic states, 2 runs (2 to 5 atoms): 12 to 30 s each on 8 vCPUs (AMD EPYC).", "r²SCAN+rVV10 relaxation, with the learned potential PET-MAD choosing the steps, 11 runs (116 to 137 atoms): 60 to 901 s each on 16 vCPUs (AMD EPYC, Intel Xeon).", "anneals by molecular dynamics, and relaxations with a learned potential, and not DFT, 6 runs (121 to 137 atoms): 118 to 171 s each on one shared H100.", "r²SCAN+rVV10 single point, with a search for lower electronic states, 12 runs (116 to 137 atoms): 909 to 3,459 s each on 16 vCPUs (AMD EPYC, Intel Xeon).", "r²SCAN+rVV10 search for a saddle in the DFT code, with the learned potential PET-MAD choosing the steps, 3 runs (121 to 137 atoms): 431 to 2,235 s each on 16 vCPUs (AMD EPYC, Intel Xeon).", "rev-vdW-DF2 single point, with a search for lower electronic states, 12 runs (116 to 137 atoms): 358 to 2,289 s each on 16 vCPUs (AMD EPYC, Intel Xeon).", "optB88-vdW single point, with a search for lower electronic states, 12 runs (116 to 137 atoms): 365 to 2,100 s each on 16 vCPUs (AMD EPYC, Intel Xeon).", "rev-vdW-DF2 single point of a molecule in the DFT code, with a search for lower electronic states, 2 runs (2 to 5 atoms): 10 to 24 s each on 8 vCPUs (AMD EPYC).", "optB88-vdW single point of a molecule in the DFT code, with a search for lower electronic states, 2 runs (2 to 5 atoms): 10 to 24 s each on 8 vCPUs (AMD EPYC)."]}